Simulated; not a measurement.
{"formula": "La3Rh4Si4", "space_group": "I-43m", "property": "electric field gradients and quadrupole couplings", "method": {"name": "r²SCAN", "program": "dft", "known_error": "In our tests on 74 crystals, 83 quadrupole couplings of various elements lay typically 10% from the measured ones, and within 25% four times in five, though small ones can be far off."}, "notes": ["The gradients are for atoms at rest. Vzz is the tensor's principal value of largest size. A coupling is the size of eQVzz/h, for the isotope's tabulated quadrupole moment Q (Stone, IAEA, INDC(NDS)-0833, 2021)."], "caution": "Some of these results are doubtful; see the notes after them.", "structure": {"cell": {"a": 7.556}, "sites": [["La", "6b", 0, 0.5, 0.5], ["Rh", "8c", 0.1378, 0.1378, 0.1378], ["Si", "8c", 0.3155, 0.3155, 0.3155]], "relaxed_in": "r²SCAN", "starting_structure": "a guess, made by putting other elements into a known structure and scaling its cell"}, "values": {"sites": {"La": {"Vzz_1e21_V_per_m2": -34.0, "asymmetry": 0.0, "Vzz_axis": "along ⟨100⟩", "isotope": "139La", "quadrupole_coupling_size_MHz": 169, "highest_NQR_line_MHz": 36.2}, "Rh": {"Vzz_1e21_V_per_m2": -0.97, "asymmetry": 0.0}, "Si": {"Vzz_1e21_V_per_m2": -4.41, "asymmetry": 0.0}}}, "ground_state": {"method": "r²SCAN", "program": "dft", "energy_above_hull_meV_per_atom": 97, "magnetic_order": "none"}, "notes_on_the_results": {"notes": ["Among the atoms of La, Vzz lies along 3 different directions.", "At Rh and Si, a coarser mesh of k-points may change the gradient by up to a quarter, or by 0.04 × 10²¹ V/m² where it is small.", "The remaining notes are on the crystal's structure and ground state.", "Another structure of this formula, one built by analogy with a form of Ce₃Rh₄Si₄, in space group Immm, lies 85 meV per atom below the crystal."]}, "run_times": {"this_property": ["r²SCAN single point with electric field gradients, 2 runs (11 atoms): 26 s (8×8×8 k-mesh) and 32 s (10×10×10 k-mesh) on 4 vCPUs (Intel Xeon)."]}}